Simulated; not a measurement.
{"formula": "Sr2Au4Zn3Ga", "space_group": "P-4m2", "property": "optical response and colour of a metal", "method": {"name": "r²SCAN", "program": "dft", "known_error": "In our tests on 21 metals, its reflectance near 633 nm missed the measured one by 4 percentage points in the median, but by 19 to 28 in copper, TiN and AuAl₂, and in an earlier test by 38 in VN."}, "notes": ["The spectrum is that of independent particles, without local fields or spin–orbit coupling. The free electrons' damping isn't calculated, but taken as 0.1 eV. The transitions between bands are smeared by 0.1 eV, and their lifetimes, which would smooth peaks and dips, are left out.", "A reflectance is a flat surface's at normal incidence, and the colour is that of its mirror reflection in daylight. They and ε are means over polarisations. The film is free-standing and has that mean ε, and the sunlight is AM1.5G. The sphere is far smaller than the wavelength, and a value for a range is a mean over photon energy.", "r²SCAN puts the filled d bands of Au too high, so any transitions from them begin too low, in a true metal by some tenths of an eV.", "The lowest plasmon is taken as the first energy at which ε₁ rises through zero with an ε₂ under 2, or under 5 if that zero is sharp. The strongest peak of energy loss can lie far higher. Over 8 eV ε₁ often grazes zero, so the plasmon can be many eV wide, and another zero could have counted. Its energy hasn't been tested against measurement."], "values": {"unscreened_plasma_energy_of_free_electrons_eV": 4.66, "least_unscreened_plasma_energy_over_polarisations_eV": 3.46, "polarisation_of_plasmon_and_onset": "across c", "lowest_plasmon_eV": 8.54, "interband_onset_eV": null, "reflectance_percent": {"450 nm": 70, "550 nm": 71, "633 nm": 70, "650 nm": 70}, "permittivity_at_633_nm": {"ε1": -14, "ε2": 18}, "interband_ε2": {"0.5 eV": 106, "0.75 eV": 64, "1 eV": 40, "1.25 eV": 32, "1.5 eV": 24, "2 eV": 17, "3 eV": 5.4, "5 eV": 4.8}, "plasmonic_quality_−ε1/ε2_at_633_nm": 0.78, "colour_CIELAB": {"L*": 88, "a*": 0, "b*": 1, "C*": 1}, "sunlight_absorbed_by_an_opaque_piece_percent": 27, "daylight_through_a_10_nm_film_percent": 27, "width_of_hyperbolic_range_eV": 0.0, "absorption_of_a_small_sphere_in_water_um2_per_um3": {"400 to 700 nm": 20, "700 to 1350 nm": 3.9}, "mean_interband_ε2_from_800_to_2500_nm": 48}, "structure": {"cell": {"a": 4.585, "c": 10.132}, "sites": [["Sr", "2g", 0, 0.5, 0.2462], ["Au", "1a", 0, 0, 0], ["Au", "1b", 0.5, 0.5, 0], ["Au", "2g", 0, 0.5, 0.6248], ["Zn", "1c", 0.5, 0.5, 0.5], ["Zn", "2g", 0, 0.5, 0.877], ["Ga", "1d", 0, 0, 0.5]], "relaxed_in": "r²SCAN", "starting_structure": "a calculated one from the Alexandria database"}, "ground_state": {"method": "r²SCAN", "program": "dft", "energy_above_hull_meV_per_atom": 4, "magnetic_order": "none"}, "notes_on_the_results": {"notes": ["The free electrons' plasma energy is 4.66 eV (5.2 across c and 3.5 along c). The plasmon is given for light polarised across c, where the crystal conducts best. That polarisation's ε₁ first rises through zero at 4.32 eV, but with an ε₂ of 2.7 that is too damped to count as a plasmon. With such a loss a zero counts only if its width is under a fifth of its energy, and this one's width is 1.18 eV. The lowest zero that is sharp, or has little loss, is the plasmon at 8.54 eV. By axis, the lowest plasmons are: none under 8 eV (a zero at 4.32 eV is too damped) across c and 4.14 eV (a zero at 0.33 eV is too damped) along c.", "Up to 8 eV, the mean ε₂ of the transitions between bands has a local peak of 5.1 at 5.4 eV. For light polarised across c, the ε₂ of the transitions between bands is already over 1 at 0.3 eV, the lowest energy that is looked at, so no onset is given. A clear window, in which it stays under 1 just above the plasmon, is looked for only where the plasmon lies under 5 eV.", "At 633 nm, depending on the polarisation, it reflects 71% across c and 68% along c, a contrast of 3 points.", "Between 0.5 and 5 eV, a small sphere of it in water absorbs with its most prominent peak at 3.85 eV, where its cross-section for each volume is 139 μm² per μm³ and ε is −3.1 + 2.5i for the polarisation that absorbs most. The sphere's plasmon needs ε₁ near −3.5 and a small ε₂.", "From 5.24 eV to 5.79 eV, ε₁ is negative for one polarisation and positive for another, and that is the widest of several such stretches. But to count as hyperbolic it has to be larger in size than ε₂ in both, and no such range is 0.05 eV wide. Within that stretch it comes nearest at 5.42 eV, where ε is −0.42 + 5.0i across c and 0.45 + 5.3i along c."]}, "run_times": {"this_property": ["r²SCAN single point with independent-particle optics (10 atoms, 294 k-points, 147-point k-mesh for the optics, 147 bands, k·p interpolation between the k-points): 98 s on 4 vCPUs (AMD EPYC)."]}}